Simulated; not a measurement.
{"formula": "Sr2RhPdGa4", "space_group": "Amm2", "property": "surface energy and work function", "of": {"face": "(1 0 0)", "terminations": ["half a plane of Ga, with Ga at 0.86 Å and SrRh at 2.23 Å beneath it as cut", "half a plane of Ga, with SrPd at 1.44 Å beneath it as cut"]}, "method": {"name": "r²SCAN on a slab", "program": "dft", "known_error": "In our r²SCAN tests, work functions were 0.2 eV too low on average and up to 0.7 (37 faces of 16 crystals), and five elements' mean surface energies within 21% of measurement; compounds' are untested."}, "notes": ["The surface stress is rough: in our test on one face of a metal, it went from 0.8 to 1.9 N/m with the mesh and the thickness.", "The cut leaves half of one plane on each side, and a face that ends in a whole plane can have very different values.", "The cut breaks 19.2 Sr–Ga (3.35 to 3.58 Å), 8.5 Pd–Ga (2.59 to 2.60 Å), 6.4 Ga–Ga (2.84 to 2.88 Å), 4.3 Sr–Sr (3.85 Å) and 2.1 Rh–Ga (2.55 Å) bonds per nm², for the two new faces together.", "The slab's two sides differ, so its energy and stress are their means, and any pair of numbers is in the order of the terminations.", "The slab is bare and stoichiometric. A learned potential (PET-OMat) chose its cut and starting positions, from which r²SCAN relaxed it, with its middle held. A reconstruction may have been missed, and no other thickness was tried."], "values": {"mean_surface_energy_J_per_m2": 0.99, "work_function_eV": [4.23, 3.35], "mean_tensile_surface_stress_averaged_over_directions_N_per_m": 0.0, "outer_atoms_move_out_from_slab_middle_A": [{"Ga": -0.03}, {"Ga": -0.3}]}, "structure": {"cell": {"a": 7.337, "b": 4.198, "c": 11.173}, "sites": [["Sr", "2a", 0, 0, 0], ["Sr", "2b", 0.5, 0, 0.1048], ["Rh", "2a", 0, 0, 0.2693], ["Pd", "2b", 0.5, 0, 0.8327], ["Ga", "4c", 0.1872, 0, 0.7256], ["Ga", "4c", 0.3039, 0, 0.3793]], "relaxed_in": "r²SCAN", "starting_structure": "a calculated one from the Open Quantum Materials Database", "slab": {"atoms": 32, "thickness_A": 14.7, "surface_cell": {"a": 4.2, "b": 11.17, "gamma": 90.0}}}, "ground_state": {"method": "r²SCAN", "program": "dft", "energy_above_hull_meV_per_atom": 50, "magnetic_order": "none"}, "notes_on_the_results": {"notes": ["Another cut of this face gives 0.93 J/m², as the mean of its two sides."]}, "run_times": {"this_property": ["The learned potential PET-OMat, first guess at the structure, which DFT may not use (8 atoms): 8 s on 4 vCPUs (AMD EPYC).", "The learned potential PET-OMat, screening and relaxations of candidate slabs, 3 runs (at most 112 atoms): from 30 s (1 face) to 3.6 min (13 faces) on 16 vCPUs (AMD EPYC), summing to 5.0 min.", "r²SCAN relaxation in a fixed cell, 4 runs (cell with vacuum): from 20 s (16 atoms, 81 k-points, 5 steps) to 1.8 min (40 atoms, 20 k-points, 8 steps) on 16 vCPUs, summing to 4.1 min.", "r²SCAN single point, 8 runs: from 20 s (8 atoms, 1,521 k-points) to 1.8 min (40 atoms, 40 k-points, cell with vacuum) on 16 vCPUs, summing to 6.8 min.", "Together these used 4.3 vCPU-hours.", "These runs were for 4 cuts of its faces together."]}}